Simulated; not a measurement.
{"formula": "Ag2WO4", "space_group": "Pnnm", "property": "relaxed structure and ground state", "method": {"name": "vdW-DF2", "program": "VASP 6.6.1", "in_general": "The crystal is relaxed with density functional theory in VASP, a plane-wave PAW code, using vdW-DF2, a nonlocal van der Waals functional, with spin. DFT starts from a learned potential's guess (PET-MAD or PET-OMat) where that lies near the starting structure, and from the starting structure too where the guess goes far. A few collinear magnetic orders are tried wherever a moment survives, and the relaxation keeps the starting symmetry unless such an order lowers it. All this is at 0 K, for perfectly ordered crystals, without zero-point energy, spin–orbit coupling or a Hubbard U. VASP gives the energies, forces and stresses, and our own optimiser moves the atoms and the cell, with the stress corrected for the finite cutoff."}, "structure": {"cell": {"a": 6.207, "b": 10.494, "c": 13.199}, "sites": [["Ag", "2a", 0, 0, 0], ["Ag", "2c", 0, 0.5, 0], ["Ag", "4e", 0, 0, 0.2979], ["Ag", "8h", 0.0145, 0.2497, 0.1588], ["W", "4f", 0, 0.5, 0.361], ["W", "4g", 0.486, 0.7301, 0], ["O", "4g", 0.2881, 0.3811, 0], ["O", "4g", 0.3391, 0.9148, 0], ["O", "8h", 0.1675, 0.6504, 0.3941], ["O", "8h", 0.1802, 0.1744, 0.3938], ["O", "8h", 0.1899, 0.4246, 0.2751]], "relaxed_in": "vdW-DF2", "starting_structure": "a calculated one from the Materials Project", "before_relaxation": {"space_group": "Pnn2", "cell": {"a": 5.95, "b": 11.164, "c": 12.305}, "sites": [["Ag", "2a", 0, 0, 0], ["Ag", "2a", 0, 0, 0.3267], ["Ag", "2a", 0, 0, 0.6621], ["Ag", "2b", 0, 0.5, 0.3111], ["Ag", "4c", 0.0132, 0.2458, 0.1433], ["Ag", "4c", 0.0204, 0.2378, 0.4981], ["W", "2b", 0, 0.5, 0.6748], ["W", "2b", 0, 0.5, 0.964], ["W", "4c", 0.0359, 0.2494, 0.8216], ["O", "4c", 0.1276, 0.8109, 0.9366], ["O", "4c", 0.1354, 0.8114, 0.7086], ["O", "4c", 0.1497, 0.5872, 0.8205], ["O", "4c", 0.1858, 0.5795, 0.5821], ["O", "4c", 0.1921, 0.5751, 0.0567], ["O", "4c", 0.1985, 0.3666, 0.709], ["O", "4c", 0.2005, 0.3657, 0.9319], ["O", "4c", 0.2111, 0.6539, 0.3179]]}}, "values": {"volume_Å3_per_atom": 15.35, "density_g_per_cm3": 7.16, "formation_energy_eV_per_atom": -1.577, "band_gap_eV": 1.79, "least_direct_gap_eV": 1.79, "magnetic_order": "none"}, "notes_on_the_results": {"notes": ["Relaxed Ag₂WO₄: space group Pnnm, 56 atoms in the primitive cell, 15.35 Å³ per atom, 7.16 g/cm³", "The crystal began in space group Pnn2 with 56 atoms in the primitive cell, and ended within 0.03 Å of this higher symmetry.", "Neighbours: Ag1 has 6 O (2 at 2.29 and 4 at 2.95 Å, the nearest two 180° apart). Ag2 has 2 O at 2.18 Å (180° apart) [4 more O at 3.04 Å]. Ag3 has 4 O (2 at 2.29 and 2 at 2.49 Å) [AgO₄ tetrahedron, angles 95 to 130°]. Ag4 has 4 O (2 at 2.33 to 2.34 and 2 at 2.63 to 2.86 Å, the nearest two 145° apart) [AgO₄, with angles of 71 to 145°; 1 more O at 3.03 Å]. W1 has 6 O (2 at 1.82, 2 at 1.94 and 2 at 2.27 Å) [WO₆ octahedron, uneven bonds, angles 72 to 103°]. W2 has 6 O (3 at 1.82 to 1.84 and 3 at 2.14 to 2.19 Å) [WO₆ octahedron, uneven bonds, angles 73 to 103°]. O1 has 1 W at 1.82 Å and 1 Ag at 2.18 Å (W–O–Ag 175°). O2 has 3 W (1 at 2.14 and 2 at 2.27 Å) and 1 Ag at 2.29 Å. O3 has 2 W at 1.94 and 2.19 Å and 2 Ag at 2.34 and 2.95 Å. O4 has 1 W at 1.84 Å and 2 Ag at 2.33 and 2.49 Å. O5 has 1 W at 1.82 Å and 3 Ag (1 at 2.29, 1 at 2.63 and 1 at 2.86 Å). The shortest Ag–Ag distance is 3.20 Å, W–W 3.38 Å and Ag–W 3.60 Å.", "DFT ends in this structure both from the starting structure and from a learned potential's guess.", "Formation energy: −1.577 eV per atom, from fcc Ag (space group Fm-3m), bcc W (space group Im-3m) and O₂ molecules.", "Magnetism: no moments survive from a start with parallel spins.", "Band gap (vdW-DF2): 1.79 eV, direct, at Γ. The valence bands are as high at a point near k = (0.4, 0, 0), to within 0.01 eV. Here k is in the reciprocal axes of the conventional cell."]}, "run_times": {"this_calculation": ["The learned potential PET-MAD, first guess at the structure, which DFT may not use (56 atoms): 23 s on 4 vCPUs (Intel Xeon).", "VASP, vdW-DF2 single point, 2 runs (56 atoms, spin-polarised, light settings): 32 min (12 k-points) and 55 min (8 k-points) on 32 vCPUs.", "The learned potential PET-OMat, finite-difference Hessian to precondition DFT's relaxation, 4 runs (56 atoms): 17 to 28 s each on 4 vCPUs, summing to 85 s.", "VASP, vdW-DF2 relaxation, 4 runs (56 atoms): from 19 min (4 k-points, 4 steps) to 3.7 h (45 k-points, 6 steps) on 32 vCPUs, summing to 7.5 h.", "VASP, vdW-DF2 single point with band energies (56 atoms, 12 k-points, bands at 50 k-points): 95 min on 32 vCPUs (AMD EPYC).", "Together these used 338 vCPU-hours."]}}